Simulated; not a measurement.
{"formula": "K8At5Br3", "space_group": "R-3m", "property": "point defect", "of": {"defect": "Na on K's site", "site": ["K", "18h", 0.1609, 0.8391, 0.5891]}, "method": {"name": "r²SCAN+rVV10 supercell at one k-point, searched from several starting structures in PBEsol, corrected for its size, and set against HSE06's band edges", "program": "VASP 6.6.1, with our DFT code for the band edges and the permittivity, and pydefect 0.10.1 for the correction", "known_error": "This sort of defect wasn't checked systematically, but donors' levels deeper than 0.1 eV were 0.4 eV from measured ones on average, and anion vacancies' 0.6 eV; formation energies were 0.5 eV off for Schottky and Frenkel pairs, nearly all in halides, and a like calculation of neutral oxygen vacancies was 0.8 eV off."}, "notes": ["An electron that might trap itself beside it wasn't sought. Only the nearest neighbours are listed, so longer bonds may be left out.", "The remaining notes are on the crystal's structure and ground state.", "Nearly all the compounds of At from which the hull is built are copies of like elements' compounds, so a missing competing phase is likelier than usual.", "Spin–orbit coupling, left out unless a result names it, is strong in At. In our r²SCAN tests it raised four astatides' formation energies by 0.2 eV per At atom, lowered KAtF₄'s by as much, and narrowed the astatides' gaps by up to 0.9 eV.", "The gap in r²SCAN+rVV10 is typically 20 to 30% too narrow, by our tests.", "With spin–orbit coupling a gap in r²SCAN+rVV10 is usually too narrow, so it needn't be nearer the real one than the gap without."], "caution": "Some of these results are doubtful; see the notes after them.", "values": {"stable_charges": null, "transition_levels": null, "formation_energy_with_fermi_level_at_valence_band_top_eV": null, "formation_energy_with_fermi_level_in_mid_gap_eV": null}, "structure": {"cell": {"a": 9.811, "c": 24.129}, "sites": [["K", "6c", 0, 0, 0.2579], ["K", "18h", 0.1609, 0.8391, 0.5891], ["At", "3a", 0, 0, 0], ["At", "3b", 0, 0, 0.5], ["At", "9d", 0.5, 0, 0.5], ["Br", "9e", 0.5, 0, 0]], "relaxed_in": "r²SCAN+rVV10", "starting_structure": "a guess, made by putting other elements into another crystal's structure, with its cell estimated from like compounds, by learned potentials and a fit to DFT's volumes"}, "ground_state": {"method": "r²SCAN+rVV10", "program": "our DFT code", "energy_above_hull_meV_per_atom": 15, "magnetic_order": "none"}, "notes_on_the_results": {"notes": ["Charges from +2 to −2 were calculated, in a supercell of 48 atoms whose images lie 9.8 Å apart. There, at one mean-value k-point, away from Γ, VASP relaxed 17 defect structures with PBEsol, and then, with r²SCAN+rVV10, the best at each charge that the defect held. A relaxation stops, often at its first step in the second functional, once it is predicted to gain under 4 meV more in the first or 8 meV in the second, and that gain is counted. One that runs out of steps may have up to 50 meV left. The size correction (after Kumagai and Oba) uses a static permittivity of 5.1. Of two sites it is on the one that is lowest at a charge of 0, by 0.09 eV in PBEsol. Its other charges were started only there, and on another site its levels may differ.", "The band edges are HSE06's, by our DFT code, 4.0 eV apart. Aligned by the mean electrostatic potential, HSE06's valence-band top lies 0.32 eV below r²SCAN+rVV10's, and its conduction-band bottom 0.11 eV above r²SCAN+rVV10's, whose gap is 3.59 eV with the supercell's settings. These values leave out spin–orbit coupling, which narrows the ground state's gap by 0.81 eV. Unless it is said below, a deep level stays put while those edges move, so its depth changes by that edge's shift.", "The defect's levels aren't settled, since at a charge of +2 a run didn't finish or didn't settle.", "The study goes on without counting those runs of the defect, so none of the numbers below is settled. As the Fermi level rises through the gap, the defect's charge goes from +1 to 0. (+1/0) lies 0.80 eV above the valence-band top and 3.22 eV below the conduction-band bottom: its hole traps itself on a pair of At that were 4.72 Å apart. That comes from the closed shell's own orbital, counted from the band edge, which avoids the self-interaction that spreads such a carrier. This level moves with that edge, so HSE06's shift is no part of its depth. This study doesn't try the perfect crystal, which may trap a hole as deeply by itself.", "At a charge of 0, it has 2 Br at 3.21 Å and 4 At at 3.26 to 3.47 Å, where K had 2 Br at 3.36 Å and 4 At at 3.48 to 3.60 Å. At a charge of +1 the defect has the trapped hole. It is shared by two At, which close from 4.72 to 3.57 Å and hold 48% of its orbital each.", "Formation energy, not settled: 0.13 eV with the Fermi level in mid-gap (−0.67 eV at the valence-band top and 0.13 eV at the conduction-band bottom), under the conditions of growth that favour the defect most, with chemical potentials, counted from the elements at 0 K, of 0.00 eV for Na and −0.36 eV for K, in equilibrium with solid KBr from the Materials Project and solid NaBr from the Materials Project. Where the energy is below zero, the defect would form until it had moved the Fermi level. These energies put the crystal 15 meV per atom above its competing phases of other formulas, which is within the functional's error, so it is taken as level with them, which narrows the chemical potentials' range or fixes them.", "At a charge of +1 the defect can capture an electron from the conduction-band bottom, which frees 3.22 eV. Its luminescence isn't settled, since its levels aren't, so these numbers are only for information. The atoms then move, by 14.2 amu^½ Å in mass-weighted distance, and give 1.15 eV to phonons, so the emission peaks at 2.07 eV. Of that relaxation, 0.11 eV is the correction for the cell's size, mostly for the ions' polarisation beyond it. The motion and its forces are only those within the cell. By the forces that set off that motion, the phonons' mean energy is 12 meV, and so the Huang–Rhys factor is 100. That makes the band 0.27 eV wide at half its height in the cold, and 0.58 eV at 300 K. The two states' parabolas cross 0.93 eV up, which is the classical barrier to capture without light. Any error in HSE06's gap passes into these energies.", "At a charge of +2 at least one starting structure didn't settle, or rearranged the whole cell, and is left out.", "These further numbers aren't settled. A state at a charge of +2 isn't counted, since this method can't put a further, loosely held hole on the same footing as the trapped first one. If it is counted, then by r²SCAN+rVV10's own states, at +2, +1 and 0, without the trapped one, (+2/+1) lies 0.16 eV above the valence-band top."]}, "run_times": {"this_property": ["Our DFT code, r²SCAN single point, 2 runs (16 atoms): 23 s (16 k-points) and 52 s (4×4×4 k-mesh) on 4 vCPUs (Intel Xeon).", "Our DFT code, r²SCAN single point with band energies (16 atoms, 16 k-points, bands at 26 k-points): 18 s on 16 vCPUs (Intel Xeon).", "Our DFT code, r²SCAN single point with band energies, 2 runs (16 atoms): 22 s (16 k-points, bands at 3 k-points) and 43 s (3×3×3 k-mesh, bands at 4 k-points) on 4 vCPUs (Intel Xeon).", "Our DFT code, HSE06 single point (16 atoms, 2×2×2 k-mesh): 39 s on 16 vCPUs (AMD EPYC).", "Our DFT code, r²SCAN DFPT Γ-point phonons, permittivity and Born charges with their ground state (16 atoms, 16 k-points, 144-point k-mesh for the field's response in a reduced basis): 12 min on 16 vCPUs (Intel Xeon).", "pydefect, finite-size charge corrections, 22 runs: 2 to 4 s each on 4 vCPUs, summing to 53 s.", "Its runs, timed or not, include those on the perfect crystal, and any on an element, but not those behind its hull of competing phases."]}}